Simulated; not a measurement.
{"formula": "Cu2CdGeTe2Se2", "space_group": "Fmm2", "property": "point defect", "of": {"defect": "Cu vacancy"}, "method": {"name": "r²SCAN+rVV10 supercell at one k-point, searched from several starting structures in PBEsol, corrected for its size, and set against HSE06's band edges", "program": "VASP 6.6.1, with our DFT code for the band edges and the permittivity, and pydefect 0.10.1 for the correction", "known_error": "This sort of defect wasn't checked systematically, but donors' levels deeper than 0.1 eV were 0.4 eV from measured ones on average, and anion vacancies' 0.6 eV; formation energies were 0.5 eV off for Schottky and Frenkel pairs, nearly all in halides, and a like calculation of neutral oxygen vacancies was 0.8 eV off; those tests had no host whose gap r²SCAN closes."}, "notes": ["The remaining notes are on the crystal's structure and ground state.", "r²SCAN+rVV10 puts Cu's and Ag's filled d levels too high, so such a compound's gap is typically 0.6 to 1.1 eV too narrow, and can close."], "caution": "Some of these results are doubtful; see the notes after them.", "values": {"host_band_gap_eV": 0.61, "stable_charges": [0, -1], "transition_levels": [{"charges": "0/-1", "above_valence_band_eV": 0.03, "below_conduction_band_eV": 0.58, "kind": "shallow acceptor"}], "formation_energy_with_fermi_level_at_valence_band_top_eV": {"0": 0.32, "-1": 0.35}, "formation_energy_with_fermi_level_in_mid_gap_eV": 0.05, "growth_for_these_energies": {"favours_the_defect": "most", "chemical_potentials_from_elements_at_0_K_eV": {"Cu": -0.19}, "in_equilibrium_with": ["the phases into which the crystal would decompose, in its place", "solid CdSe from the Materials Project", "solid GeTe from Alexandria", "solid Cu₅Ge₂Se₇ (structure by analogy)", "solid Cu₃GeTe₄ (structure by analogy)", "solid Cd₂GeSe₄ (structure by analogy)"]}, "opposite_growth": {"chemical_potentials_from_elements_at_0_K_eV": {"Cu": -0.13}, "in_equilibrium_with": ["the phases into which the crystal would decompose, in its place", "elemental Ge", "solid GeTe from Alexandria", "solid Cu₃GeTe₄ (structure by analogy)"], "adds_to_formation_energy_eV": 0.06}}, "structure": {"cell": {"a": 8.407, "b": 8.452, "c": 11.439}, "sites": [["Cu", "8b", 0.25, 0.25, 0], ["Cd", "4a", 0, 0, 0.2255], ["Ge", "4a", 0, 0, 0.732], ["Te", "8c", 0, 0.2381, 0.8752], ["Se", "8d", 0.2285, 0, 0.6016]], "relaxed_in": "r²SCAN+rVV10", "starting_structure": "a calculated one from the Open Quantum Materials Database"}, "ground_state": {"method": "r²SCAN+rVV10", "program": "our DFT code", "energy_above_hull_meV_per_atom": 30, "magnetic_order": "none"}, "notes_on_the_results": {"notes": ["Charges from +1 to −1 were calculated, in a supercell of 48 atoms whose images lie 11.0 Å apart. There, at one mean-value k-point, away from Γ, VASP relaxed six defect structures with PBEsol, and then, with r²SCAN+rVV10, the best at each charge that the defect held. A relaxation stops, often at its first step in the second functional, once it is predicted to gain under 4 meV more in the first or 8 meV in the second, and that gain is counted. One that runs out of steps may have up to 50 meV left. The size correction (after Kumagai and Oba) uses a static permittivity of 12.8 to 13.6 by axis, from our DFT code's perturbation theory with r²SCAN. That functional gives this crystal a direct gap of only 0.06 eV, so the permittivity is a rough one, from a coarse k-mesh that avoids the points of high symmetry.", "Aligned by the mean electrostatic potential, HSE06's valence-band top lies 0.42 eV below r²SCAN+rVV10's, and its conduction-band bottom 0.15 eV above r²SCAN+rVV10's, whose gap is 0.04 eV with the supercell's settings. Since its bands meet or nearly do, r²SCAN+rVV10's edges needn't be the same states as HSE06's, so whatever rests on them is rough. Spin–orbit coupling is left out, and may narrow that gap by up to a few tenths of an eV. Unless it is said below, a deep level stays put while those edges move, so its depth changes by that edge's shift.", "The level (0/−1) is shallow: no deeper state of its hole was found by a search that began in PBEsol, and a hydrogen-like model with a calculated band mass of 0.39 free-electron masses binds it by roughly 0.03 eV.", "At a charge of −1, its 2 nearest Se (at first 2.42 Å away) move about 0.05 Å inwards, and its 2 nearest Te (at first 2.54 Å away) move about 0.25 Å inwards.", "These energies put the crystal 30 meV per atom above its competing phases of other formulas, which is within the functional's error, so it is taken as level with them, which narrows the chemical potentials' range or fixes them.", "With the Fermi level less than 0.26 eV below the conduction-band bottom its energy is below zero, so it would form until it had pushed the Fermi level back.", "With so narrow a gap in r²SCAN the bands are far from parabolic, so the band mass is rough, and so is a shallow level's depth."]}, "run_times": {"this_property": ["Our DFT code, r²SCAN single point, 2 runs (8 atoms): 12 s (4×4×4 k-mesh) and 37 s (432 k-points) on 4 vCPUs (AMD EPYC).", "Our DFT code, r²SCAN single point with band energies (8 atoms, 245 k-points, bands at 183 k-points): 16 s on 16 vCPUs (AMD EPYC).", "Our DFT code, r²SCAN single point with band energies, 3 runs (8 atoms): from 17 s (5×5×5 k-mesh, bands at 4 k-points) to 25 s (245 k-points, bands at 4 k-points) on 4 vCPUs (AMD EPYC), summing to 64 s.", "Our DFT code, HSE06 single point with band energies, 2 runs (8 atoms, 75 k-points): 90 s (bands at 4 k-points) and 1.7 min (bands at 3 k-points) on 16 vCPUs (AMD EPYC).", "Our DFT code, HSE06 single point (8 atoms, 75 k-points): 66 s on 16 vCPUs (AMD EPYC).", "Our DFT code, r²SCAN DFPT permittivity and Born charges with their ground state (8 atoms, 45 k-points): 14 min on 4 vCPUs (AMD EPYC).", "Our DFT code, r²SCAN DFPT Γ-point phonons with their ground state (8 atoms, 45 k-points): 14 min on 16 vCPUs (AMD EPYC).", "pydefect, finite-size charge corrections, 5 runs: 2 to 3 s each on 4 vCPUs, summing to 11 s.", "Its runs, timed or not, include those on the perfect crystal, and any on an element, but not those behind its hull of competing phases."]}}